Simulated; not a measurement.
{"series": "Core levels after adsorption of Sn(NMe2)4 on fluorinated crystalline oxides", "what_changes": "the oxide", "about": "These values are gathered from the members' own records, and the series may have further members that aren't given here. A pair of members is compared in the methods that have both. The methods disagree on it if two put it in opposite orders, each by more than any stated margin, and it's otherwise too close to tell if one is within that margin. Signs are counted likewise. A percentage is null where the mean size is within the margin. Agreement between methods doesn't show that they're right.", "quantities": [{"quantity": "Sn 3d5/2 binding energy from the clean face's vacuum level, in eV", "methods_and_checks": ["Plane-wave PAW DFT in VASP 6.6.1, as the difference of total energies with and without a core hole, corrected on a surface for the hole's periodic images. Each functional takes the same structure, which r²SCAN+rVV10 in our DFT code relaxed, mostly from a learned potential's proposal. Each element's binding energies are tied to one measured line, so the functionals' agreement on their size shows little, and it's their changes between members that test them. The runs have a frozen core, and on our test molecules r²SCAN's 2p shifts of Al, Si, P and S were on average 6 to 7% larger than all-electron PySCF's, by up to 0.6 eV, and some metals' were off by as large a share or more. A small shift whose initial- and final-state parts nearly cancel can be off by a larger one. A member with unlike atoms of an element gives the sort that its note names. Unless the quantity names an element, that atom can be of another element from one member to the next, as the one that binds comes first. Outside metals each face has its own zero, its vacuum level, so a change of binding energy between faces includes that of their potentials, and spectra wouldn't show it as it stands. Members can differ in their site and coverage, and their own records have the known errors."], "members": [{"member": "α-cristobalite SiO₂(101) with 4.9 F per nm²", "note": "3d5/2 of Sn in Sn(NMe2)4, bonded to 4 N; its sort is unchecked against measurements", "r²SCAN": 492.69, "HSE06": 492.82, "PBEsol": 492.46}, {"member": "fluorinated monoclinic HfO₂(-111), with 18.3 F per nm²", "note": "3d5/2 of Sn in Sn(NMe2)4, bonded to 4 N; its sort is unchecked against measurements", "r²SCAN": 494.14, "HSE06": 494.33, "PBEsol": 493.86}], "agreement": {"margin": 0.1, "all methods": {"on_each_member's_sign": {"agree": 2, "disagree": 0}, "on_each_pair's_order": {"agree": 1, "disagree": 0}}, "HSE06 against r²SCAN": {"on_each_member's_sign": {"agree": 2, "disagree": 0}, "on_each_pair's_order": {"agree": 1, "disagree": 0}, "mean_difference": 0.16, "mean_absolute_difference_as_percent_of_the_mean_size": 0.0, "mean_absolute_difference_in_changes_between_members_as_percent_of_their_mean_size": 4.1}, "PBEsol against r²SCAN": {"on_each_member's_sign": {"agree": 2, "disagree": 0}, "on_each_pair's_order": {"agree": 1, "disagree": 0}, "mean_difference": -0.255, "mean_absolute_difference_as_percent_of_the_mean_size": 0.1, "mean_absolute_difference_in_changes_between_members_as_percent_of_their_mean_size": 3.4}}}, {"quantity": "shift from free Sn(NMe2)4's Sn bonded to 4 N, in eV", "methods_and_checks": ["Plane-wave PAW DFT in VASP 6.6.1, as the difference of total energies with and without a core hole, corrected on a surface for the hole's periodic images. Each functional takes the same structure, which r²SCAN+rVV10 in our DFT code relaxed, mostly from a learned potential's proposal. Each element's binding energies are tied to one measured line, so the functionals' agreement on their size shows little, and it's their changes between members that test them. The runs have a frozen core, and on our test molecules r²SCAN's 2p shifts of Al, Si, P and S were on average 6 to 7% larger than all-electron PySCF's, by up to 0.6 eV, and some metals' were off by as large a share or more. A small shift whose initial- and final-state parts nearly cancel can be off by a larger one. A member with unlike atoms of an element gives the sort that its note names. Unless the quantity names an element, that atom can be of another element from one member to the next, as the one that binds comes first. Outside metals each face has its own zero, its vacuum level, so a change of binding energy between faces includes that of their potentials, and spectra wouldn't show it as it stands. Members can differ in their site and coverage, and their own records have the known errors."], "members": [{"member": "α-cristobalite SiO₂(101) with 4.9 F per nm²", "note": "3d5/2 of Sn in Sn(NMe2)4, bonded to 4 N; counted from free Sn(NMe2)4's Sn bonded to 4 N; its sort is unchecked against measurements", "r²SCAN": 1.22, "HSE06": 1.24, "PBEsol": 1.14}, {"member": "fluorinated monoclinic HfO₂(-111), with 18.3 F per nm²", "note": "3d5/2 of Sn in Sn(NMe2)4, bonded to 4 N; counted from free Sn(NMe2)4's Sn bonded to 4 N; its sort is unchecked against measurements", "r²SCAN": 2.66, "HSE06": 2.75, "PBEsol": 2.53}], "agreement": {"margin": 0.1, "all methods": {"on_each_member's_sign": {"agree": 2, "disagree": 0}, "on_each_pair's_order": {"agree": 1, "disagree": 0}}, "HSE06 against r²SCAN": {"on_each_member's_sign": {"agree": 2, "disagree": 0}, "on_each_pair's_order": {"agree": 1, "disagree": 0}, "mean_difference": 0.055, "mean_absolute_difference_as_percent_of_the_mean_size": 2.8, "mean_absolute_difference_in_changes_between_members_as_percent_of_their_mean_size": 4.9}, "PBEsol against r²SCAN": {"on_each_member's_sign": {"agree": 2, "disagree": 0}, "on_each_pair's_order": {"agree": 1, "disagree": 0}, "mean_difference": -0.105, "mean_absolute_difference_as_percent_of_the_mean_size": 5.4, "mean_absolute_difference_in_changes_between_members_as_percent_of_their_mean_size": 3.5}}}, {"quantity": "N 1s binding energy from the clean face's vacuum level, in eV", "methods_and_checks": ["Plane-wave PAW DFT in VASP 6.6.1, as the difference of total energies with and without a core hole, corrected on a surface for the hole's periodic images. Each functional takes the same structure, which r²SCAN+rVV10 in our DFT code relaxed, mostly from a learned potential's proposal. Each element's binding energies are tied to one measured line, so the functionals' agreement on their size shows little, and it's their changes between members that test them. The runs have a frozen core, and on our test molecules r²SCAN's 2p shifts of Al, Si, P and S were on average 6 to 7% larger than all-electron PySCF's, by up to 0.6 eV, and some metals' were off by as large a share or more. A small shift whose initial- and final-state parts nearly cancel can be off by a larger one. A member with unlike atoms of an element gives the sort that its note names. Unless the quantity names an element, that atom can be of another element from one member to the next, as the one that binds comes first. Outside metals each face has its own zero, its vacuum level, so a change of binding energy between faces includes that of their potentials, and spectra wouldn't show it as it stands. Members can differ in their site and coverage, and their own records have the known errors."], "members": [{"member": "α-cristobalite SiO₂(101) with 4.9 F per nm²", "note": "1s of N in Sn(NMe2)4, bonded to 2 C and Sn, and to Si of the surface; its sort is unchecked against measurements", "r²SCAN": 405.37, "HSE06": 405.51, "PBEsol": 405.47}, {"member": "fluorinated monoclinic HfO₂(-111), with 18.3 F per nm²", "note": "1s of N in Sn(NMe2)4, bonded to 2 C and Sn, and to Hf of the surface; its sort is unchecked against measurements", "r²SCAN": 406.04, "HSE06": 406.23, "PBEsol": 406.1}], "agreement": {"margin": 0.1, "all methods": {"on_each_member's_sign": {"agree": 2, "disagree": 0}, "on_each_pair's_order": {"agree": 1, "disagree": 0}}, "HSE06 against r²SCAN": {"on_each_member's_sign": {"agree": 2, "disagree": 0}, "on_each_pair's_order": {"agree": 1, "disagree": 0}, "mean_difference": 0.165, "mean_absolute_difference_as_percent_of_the_mean_size": 0.0, "mean_absolute_difference_in_changes_between_members_as_percent_of_their_mean_size": 7.5}, "PBEsol against r²SCAN": {"on_each_member's_sign": {"agree": 2, "disagree": 0}, "on_each_pair's_order": {"agree": 1, "disagree": 0}, "mean_difference": 0.08, "mean_absolute_difference_as_percent_of_the_mean_size": 0.0, "mean_absolute_difference_in_changes_between_members_as_percent_of_their_mean_size": 6.0}}}, {"quantity": "shift from free Sn(NMe2)4's N bonded to 2 C and Sn, in eV", "methods_and_checks": ["Plane-wave PAW DFT in VASP 6.6.1, as the difference of total energies with and without a core hole, corrected on a surface for the hole's periodic images. Each functional takes the same structure, which r²SCAN+rVV10 in our DFT code relaxed, mostly from a learned potential's proposal. Each element's binding energies are tied to one measured line, so the functionals' agreement on their size shows little, and it's their changes between members that test them. The runs have a frozen core, and on our test molecules r²SCAN's 2p shifts of Al, Si, P and S were on average 6 to 7% larger than all-electron PySCF's, by up to 0.6 eV, and some metals' were off by as large a share or more. A small shift whose initial- and final-state parts nearly cancel can be off by a larger one. A member with unlike atoms of an element gives the sort that its note names. Unless the quantity names an element, that atom can be of another element from one member to the next, as the one that binds comes first. Outside metals each face has its own zero, its vacuum level, so a change of binding energy between faces includes that of their potentials, and spectra wouldn't show it as it stands. Members can differ in their site and coverage, and their own records have the known errors."], "members": [{"member": "α-cristobalite SiO₂(101) with 4.9 F per nm²", "note": "1s of N in Sn(NMe2)4, bonded to 2 C and Sn, and to Si of the surface; counted from free Sn(NMe2)4's N bonded to 2 C and Sn; its sort is unchecked against measurements", "r²SCAN": 1.99, "HSE06": 2.07, "PBEsol": 1.92}, {"member": "fluorinated monoclinic HfO₂(-111), with 18.3 F per nm²", "note": "1s of N in Sn(NMe2)4, bonded to 2 C and Sn, and to Hf of the surface; counted from free Sn(NMe2)4's N bonded to 2 C and Sn; its sort is unchecked against measurements", "r²SCAN": 2.66, "HSE06": 2.78, "PBEsol": 2.55}], "agreement": {"margin": 0.1, "all methods": {"on_each_member's_sign": {"agree": 2, "disagree": 0}, "on_each_pair's_order": {"agree": 1, "disagree": 0}}, "HSE06 against r²SCAN": {"on_each_member's_sign": {"agree": 2, "disagree": 0}, "on_each_pair's_order": {"agree": 1, "disagree": 0}, "mean_difference": 0.1, "mean_absolute_difference_as_percent_of_the_mean_size": 4.3, "mean_absolute_difference_in_changes_between_members_as_percent_of_their_mean_size": 6.0}, "PBEsol against r²SCAN": {"on_each_member's_sign": {"agree": 2, "disagree": 0}, "on_each_pair's_order": {"agree": 1, "disagree": 0}, "mean_difference": -0.09, "mean_absolute_difference_as_percent_of_the_mean_size": 3.9, "mean_absolute_difference_in_changes_between_members_as_percent_of_their_mean_size": 6.0}}}, {"quantity": "C 1s binding energy from the clean face's vacuum level, in eV", "methods_and_checks": ["Plane-wave PAW DFT in VASP 6.6.1, as the difference of total energies with and without a core hole, corrected on a surface for the hole's periodic images. Each functional takes the same structure, which r²SCAN+rVV10 in our DFT code relaxed, mostly from a learned potential's proposal. Each element's binding energies are tied to one measured line, so the functionals' agreement on their size shows little, and it's their changes between members that test them. The runs have a frozen core, and on our test molecules r²SCAN's 2p shifts of Al, Si, P and S were on average 6 to 7% larger than all-electron PySCF's, by up to 0.6 eV, and some metals' were off by as large a share or more. A small shift whose initial- and final-state parts nearly cancel can be off by a larger one. A member with unlike atoms of an element gives the sort that its note names. Unless the quantity names an element, that atom can be of another element from one member to the next, as the one that binds comes first. Outside metals each face has its own zero, its vacuum level, so a change of binding energy between faces includes that of their potentials, and spectra wouldn't show it as it stands. Members can differ in their site and coverage, and their own records have the known errors."], "members": [{"member": "α-cristobalite SiO₂(101) with 4.9 F per nm²", "note": "1s of C in Sn(NMe2)4, bonded to 3 H and N; its sort is unchecked against measurements", "r²SCAN": 291.78, "HSE06": 291.81, "PBEsol": 291.72}, {"member": "fluorinated monoclinic HfO₂(-111), with 18.3 F per nm²", "note": "1s of C in Sn(NMe2)4, bonded to 3 H and N; its sort is unchecked against measurements", "r²SCAN": 292.57, "HSE06": 292.68, "PBEsol": 292.45}], "agreement": {"margin": 0.1, "all methods": {"on_each_member's_sign": {"agree": 2, "disagree": 0}, "on_each_pair's_order": {"agree": 1, "disagree": 0}}, "HSE06 against r²SCAN": {"on_each_member's_sign": {"agree": 2, "disagree": 0}, "on_each_pair's_order": {"agree": 1, "disagree": 0}, "mean_difference": 0.07, "mean_absolute_difference_as_percent_of_the_mean_size": 0.0, "mean_absolute_difference_in_changes_between_members_as_percent_of_their_mean_size": 10.1}, "PBEsol against r²SCAN": {"on_each_member's_sign": {"agree": 2, "disagree": 0}, "on_each_pair's_order": {"agree": 1, "disagree": 0}, "mean_difference": -0.09, "mean_absolute_difference_as_percent_of_the_mean_size": 0.0, "mean_absolute_difference_in_changes_between_members_as_percent_of_their_mean_size": 7.6}}}, {"quantity": "shift from free Sn(NMe2)4's C bonded to 3 H and N, in eV", "methods_and_checks": ["Plane-wave PAW DFT in VASP 6.6.1, as the difference of total energies with and without a core hole, corrected on a surface for the hole's periodic images. Each functional takes the same structure, which r²SCAN+rVV10 in our DFT code relaxed, mostly from a learned potential's proposal. Each element's binding energies are tied to one measured line, so the functionals' agreement on their size shows little, and it's their changes between members that test them. The runs have a frozen core, and on our test molecules r²SCAN's 2p shifts of Al, Si, P and S were on average 6 to 7% larger than all-electron PySCF's, by up to 0.6 eV, and some metals' were off by as large a share or more. A small shift whose initial- and final-state parts nearly cancel can be off by a larger one. A member with unlike atoms of an element gives the sort that its note names. Unless the quantity names an element, that atom can be of another element from one member to the next, as the one that binds comes first. Outside metals each face has its own zero, its vacuum level, so a change of binding energy between faces includes that of their potentials, and spectra wouldn't show it as it stands. Members can differ in their site and coverage, and their own records have the known errors."], "members": [{"member": "α-cristobalite SiO₂(101) with 4.9 F per nm²", "note": "1s of C in Sn(NMe2)4, bonded to 3 H and N; counted from free Sn(NMe2)4's C bonded to 3 H and N; its sort is unchecked against measurements", "r²SCAN": 0.81, "HSE06": 0.83, "PBEsol": 0.78}, {"member": "fluorinated monoclinic HfO₂(-111), with 18.3 F per nm²", "note": "1s of C in Sn(NMe2)4, bonded to 3 H and N; counted from free Sn(NMe2)4's C bonded to 3 H and N; its sort is unchecked against measurements", "r²SCAN": 1.61, "HSE06": 1.7, "PBEsol": 1.51}], "agreement": {"margin": 0.1, "all methods": {"on_each_member's_sign": {"agree": 2, "disagree": 0}, "on_each_pair's_order": {"agree": 1, "disagree": 0}}, "HSE06 against r²SCAN": {"on_each_member's_sign": {"agree": 2, "disagree": 0}, "on_each_pair's_order": {"agree": 1, "disagree": 0}, "mean_difference": 0.055, "mean_absolute_difference_as_percent_of_the_mean_size": 4.5, "mean_absolute_difference_in_changes_between_members_as_percent_of_their_mean_size": 8.7}, "PBEsol against r²SCAN": {"on_each_member's_sign": {"agree": 2, "disagree": 0}, "on_each_pair's_order": {"agree": 1, "disagree": 0}, "mean_difference": -0.065, "mean_absolute_difference_as_percent_of_the_mean_size": 5.4, "mean_absolute_difference_in_changes_between_members_as_percent_of_their_mean_size": 8.8}}}, {"quantity": "shift from the substrate's own line, of a surface atom that the species has changed, in eV", "methods_and_checks": ["Plane-wave PAW DFT in VASP 6.6.1, as the difference of total energies with and without a core hole, corrected on a surface for the hole's periodic images. Each functional takes the same structure, which r²SCAN+rVV10 in our DFT code relaxed, mostly from a learned potential's proposal. Each element's binding energies are tied to one measured line, so the functionals' agreement on their size shows little, and it's their changes between members that test them. The runs have a frozen core, and on our test molecules r²SCAN's 2p shifts of Al, Si, P and S were on average 6 to 7% larger than all-electron PySCF's, by up to 0.6 eV, and some metals' were off by as large a share or more. A small shift whose initial- and final-state parts nearly cancel can be off by a larger one. A member with unlike atoms of an element gives the sort that its note names. Unless the quantity names an element, that atom can be of another element from one member to the next, as the one that binds comes first. Outside metals each face has its own zero, its vacuum level, so a change of binding energy between faces includes that of their potentials, and spectra wouldn't show it as it stands. Members can differ in their site and coverage, and their own records have the known errors."], "members": [{"member": "α-cristobalite SiO₂(101) with 4.9 F per nm²", "note": "2p3/2 of surface Si bonded to F and 3 O, and to N of the species; its sort is unchecked against measurements", "r²SCAN": -0.38, "HSE06": -0.37, "PBEsol": -0.42}, {"member": "fluorinated monoclinic HfO₂(-111), with 18.3 F per nm²", "note": "4f7/2 of surface Hf bonded to 4 F and O, and to 2 N of the species; its own record has a doubt; its sort is unchecked against measurements. Its energy was slow to settle, probably as electrons drifted into a level that the hole pulls down, so every functional's value may include some or all of that transfer.", "HSE06": 0.86}]}]}